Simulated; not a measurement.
{"formula": "RhCu8", "space_group": "I4/mmm", "property": "plasma frequency and Fermi velocity", "method": {"name": "r²SCAN", "program": "The DFT code and BoltzTraP2 26.3.1", "known_error": "In our tests on 28 metals, its plasma frequencies missed the measured ones by 13% in the median and were mostly too high, most of all in the magnets Fe and FeSn, at 1.7 and 2.6 times the measured."}, "notes": ["BoltzTraP2 interpolated the bands from 210 irreducible k-points. The sums over the Fermi surface are at 300 K, without spin–orbit coupling. The plasma frequency is Drude's, unscreened. All electrons are taken to have one mean free path λ, which isn't calculated. Correlations that make electrons heavier are left out."], "values": {"plasma_frequency_eV": 5.9, "rms_fermi_velocity_1e5_m_per_s": 6.35, "resistivity_times_mean_free_path_1e-16_ohm_m2": 9.34, "lowest_plasma_frequency_eV": 5.61, "highest_plasma_frequency_eV": 6.03, "resistivity_times_mean_free_path_along_best_axis_1e-16_ohm_m2": 9.19, "resistivity_times_mean_free_path_along_worst_axis_1e-16_ohm_m2": 9.66}, "structure": {"cell": {"a": 7.619, "c": 3.643}, "sites": [["Rh", "2a", 0, 0, 0], ["Cu", "8h", 0.3306, 0.3306, 0], ["Cu", "8i", 0.336, 0, 0]], "relaxed_in": "r²SCAN", "starting_structure": "a calculated one from the Alexandria database"}, "ground_state": {"method": "r²SCAN", "program": "dft", "energy_above_hull_meV_per_atom": 7, "magnetic_order": "none"}, "notes_on_the_results": {"notes": ["The plasma frequency is 6.03 eV in the ab plane and 5.61 along c, with a root mean square of 5.90. On their own k-mesh, these sums have 0.39 states per eV and atom at the Fermi level.", "The resistivity times λ is 9.19 × 10⁻¹⁶ Ω m² in the ab plane and 9.66 along c, with a harmonic mean of 9.34."]}, "run_times": {"this_property": ["r²SCAN single point with band energies (9 atoms, 375 k-points, bands at 78 k-points): 14 s on 4 vCPUs (AMD EPYC).", "r²SCAN single point with band energies, 2 runs (9 atoms, 375 k-points): 10 s (bands at 210 k-points) and 14 s (bands at 320 k-points) on 16 vCPUs (AMD EPYC).", "BoltzTraP2, band interpolation and Boltzmann transport, 2 runs (9 atoms, 4 bands): 7 s (78 irreducible k-points) and 7 s (210 irreducible k-points) on 4 vCPUs (AMD EPYC).", "Together these used 8.3 vCPU-minutes."]}}